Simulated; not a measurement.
{"formula": "Ti5Si3", "space_group": "I4/mcm", "property": "surface energy and work function", "of": {"face": "(0 0 1)", "termination": "half a plane of Si, with 2 Ti at 1.14 Å beneath it as cut"}, "method": {"name": "r²SCAN on a slab", "program": "dft", "known_error": "In our r²SCAN tests on four faces of Fe and Ni, work functions were 0.25 to 1.0 eV too low, and Fe's mean surface energy matched measurement; other magnets' are untested."}, "notes": ["The slab was started in the crystal's magnetic order, and no other was tried at the face.", "The surface stress is rough: in our test on one face of a metal, it went from 0.8 to 1.9 N/m with the mesh and the thickness.", "The moments are sizes, for each element's outermost atoms, however deep those lie. Each is within a sphere whose radius is about 0.4 of its atom's shortest bond, so a change in that bond at the face changes the value by that alone.", "The cut leaves half of one plane on each side, and a face that ends in a whole plane can have very different values.", "The cut breaks 28.0 Ti–Ti (2.76 to 3.16 Å) and 23.3 Ti–Si (2.69 to 2.87 Å) bonds per nm², for the two new faces together.", "The slab is bare and stoichiometric. A learned potential (PET-OMat) chose its cut and starting positions, from which r²SCAN relaxed it. A reconstruction may have been missed, and no other thickness was tried."], "caution": "The crystal's structure or ground state is in some doubt; see the notes after the results.", "structure": {"cell": {"a": 6.545, "c": 11.481}, "sites": [["Ti", "4c", 0, 0, 0], ["Ti", "16l", 0.1666, 0.6666, 0.1505], ["Si", "4a", 0, 0, 0.25], ["Si", "8h", 0.3706, 0.8706, 0]], "relaxed_in": "r²SCAN", "starting_structure": "a calculated one from the Alexandria database", "slab": {"atoms": 32, "thickness_A": 11.5, "surface_cell": {"a": 6.55, "b": 6.55, "gamma": 90.0}}}, "values": {"surface_energy_J_per_m2": 2.13, "work_function_eV": 4.37, "tensile_surface_stress_averaged_over_directions_N_per_m": 0.9, "outer_atoms_move_out_from_slab_middle_A": {"Si": -0.23}, "moment_within_spheres_of_topmost_atoms_μB": {"Ti": 0.48}, "their_moment_within_spheres_in_the_crystal_μB": {"Ti": 0.43}}, "measured": ["Measured on Ti5Si3 (P63/mcm): work function 3.71 eV."], "ground_state": {"method": "r²SCAN", "program": "dft", "energy_above_hull_meV_per_atom": 47, "magnetic_order": "antiferromagnetic"}, "notes_on_the_results": {"notes": ["Another cut of this face gives 2.16 J/m², as the mean of its two sides.", "The remaining notes are on the crystal's structure and ground state.", "The crystal lies 47 meV per atom above another structure of this formula, a measured one (COD 1541130) in space group P6_3/mcm.", "DFT often gives a metal weak moments that the real one lacks, so this one's may not be real."]}, "run_times": {"this_property": ["The learned potential PET-OMat, first guess at the structure, which DFT may not use (32 atoms): 10 s on 4 vCPUs (AMD EPYC).", "The learned potential PET-OMat, screening and relaxations of candidate slabs, 5 runs: from 35 s (at most 96 atoms, 1 face) to 2.3 min (at most 96 atoms, 7 faces) on 16 vCPUs, summing to 6.7 min.", "r²SCAN relaxation in a fixed cell, 6 runs (spin-polarised, cell with vacuum): from 2.0 min (32 atoms, 36 k-points, 4 steps) to 12 min (96 atoms, 16 k-points, 7 steps) on 16 vCPUs (AMD EPYC), summing to 38 min.", "r²SCAN single point, 9 runs (spin-polarised): from 51 s (32 atoms, 486 k-points) to 11 min (64 atoms, 45 k-points, cell with vacuum) on 16 vCPUs (AMD EPYC), summing to 42 min.", "r²SCAN relaxation in a fixed cell, with its SCF unconverged (64 atoms, 18 k-points, spin-polarised, cell with vacuum, 2 steps): 61 min on 16 vCPUs (AMD EPYC).", "r²SCAN relaxation in a fixed cell, unfinished (64 atoms, 18 k-points, spin-polarised, cell with vacuum): 6.3 h on 32 vCPUs (AMD EPYC).", "Together these used 240 vCPU-hours.", "These runs were for 7 cuts of its faces together."]}}